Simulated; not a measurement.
{"formula": "ScRhCuGa", "space_group": "F-43m", "property": "orbital make-up of the electronic states", "method": {"name": "r²SCAN, with Löwdin's projections of the states", "program": "our DFT code", "known_error": "In our tests on 61 crystals, our DFT code and VASP agreed within 0.05 eV on a centre and 1 point on a share nine times in ten, but another choice of orbitals often changes a share by 10 to 60% of itself, and typically moves a centre by 0.1 eV, or by 0.3 for an early metal's d and 0.7 for a metal's p."}, "notes": ["Our DFT code projects the states on free atoms' orbitals, made orthogonal by Löwdin's method, and our own script averages over energy, so counts and shares are approximate.", "A shell's centre is the mean energy of the middle 80% of its filled states, over all its element's atoms, and its marks are the means around their 10% and 90% points. Its count includes its share of the bonds, so a formally empty shell has one too.", "Energies are from the Fermi level, and states are counted down to −12 eV, or −17 for Sc 3d, Ga 4s and Ga 4p. A shell may have gaps between its marks, so its centre is a mean and needn't be a level. Weight in a distant band can pull a mark far out, and the centre too.", "Densities of states are of both spins, and are converged to about 5%, except beside narrow peaks and in dips. Those at the Fermi level are averaged over about 0.1 eV, so beside a steep edge they take in its tail.", "The rest of the states lies in shells that aren't named, such as most elements' outer s, or in no orbital, as between the atoms. Most metals' empty p shells aren't projected on, so their neighbours' counts and shares take in part of that weight.", "The d shell of Sc is wide enough to take in part of the neighbours' states, so its weight in the filled states and at the Fermi level can be too high."], "values": {"filled_shells": {"Sc 3d": {"electrons_per_atom": 1.9, "centre_eV": -2.58, "lower_mark_eV": -5.7, "upper_mark_eV": -0.3}, "Rh 4d": {"electrons_per_atom": 8.4, "centre_eV": -2.62, "lower_mark_eV": -4.4, "upper_mark_eV": -1.3}, "Cu 3d": {"electrons_per_atom": 9.7, "centre_eV": -3.51, "lower_mark_eV": -4.2, "upper_mark_eV": -2.5}, "Ga 4s": {"electrons_per_atom": 1.2, "centre_eV": -7.2, "lower_mark_eV": -8.6, "upper_mark_eV": -2.4}, "Ga 4p": {"electrons_per_atom": 2.6, "centre_eV": -3.26, "lower_mark_eV": -5.5, "upper_mark_eV": -0.5}}, "states_at_the_fermi_level_per_eV_per_atom": 0.53, "mean_states_per_eV_per_atom_in_ranges_from_the_fermi_level": {"−1.5 to 0 eV": 0.46, "−0.3 to 0 eV": 0.58, "0 to 0.3 eV": 0.51, "0 to 1.5 eV": 0.4}, "shares_at_the_fermi_level_percent": {"Sc 3d": 28, "Rh 4d": 27, "Ga 4p": 24, "Cu 3d": 7, "Ga 4s": 3, "the rest": 11}, "states_at_the_fermi_level_per_eV_per_atom_of_its_element": {"Sc 3d": 0.6, "Rh 4d": 0.58, "Cu 3d": 0.15, "Ga 4s": 0.053, "Ga 4p": 0.51}}, "structure": {"cell": {"a": 6.189}, "sites": [["Sc", "4a", 0, 0, 0], ["Rh", "4c", 0.25, 0.25, 0.25], ["Cu", "4d", 0.75, 0.75, 0.75], ["Ga", "4b", 0.5, 0.5, 0.5]], "relaxed_in": "r²SCAN", "starting_structure": "a calculated one from the Open Quantum Materials Database"}, "ground_state": {"method": "r²SCAN", "program": "our DFT code", "energy_above_hull_meV_per_atom": 107, "magnetic_order": "none"}, "notes_on_the_results": {"notes": ["Within 1.5 eV of the Fermi level the density of states, per eV and atom and averaged over about 0.1 eV, is highest (0.61) at −0.70 eV. It stays above half of that from −1.03 to +1.03 eV. Within 1.5 eV of the Fermi level it is lowest (0.16) at +1.25 eV."]}, "run_times": {"this_property": ["Our DFT code, r²SCAN single point with density of states (4 atoms, 10×10×10 k-mesh, 18×18×18 k-mesh for the density of states): 32 s on 4 vCPUs (Intel Xeon)."]}}